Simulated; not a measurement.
{"formula": "HoHg", "space_group": "Pm-3m", "property": "surface energy and work function", "of": {"face": "(1 0 0)", "termination": "half a plane of Hg, with Ho at 1.84 Å beneath it as cut"}, "method": {"name": "r²SCAN on a slab", "program": "our DFT code", "known_error": "In our r²SCAN tests, work functions were 0.2 eV too low on average and up to 0.7 (37 faces of 16 crystals), and five elements' mean surface energies within 21% of measurement; compounds' are untested."}, "notes": ["The surface stress is rough: in our test on one face of a metal, it went from 0.8 to 1.9 N/m with the mesh and the thickness.", "The cut leaves half of one plane on each side, and a face that ends in a whole plane can have very different values.", "The cut breaks 29.7 Ho–Hg (3.18 Å) and 7.4 Ho–Ho (3.67 Å) bonds per nm², for the two new faces together.", "The slab is bare and stoichiometric. A learned potential (PET-OMat) chose its cut and starting positions, from which r²SCAN relaxed it. A reconstruction may have been missed, and no other thickness was tried.", "The values leave out spin–orbit coupling.", "The remaining notes are on the crystal's structure and ground state.", "Ho is calculated as trivalent, with its 4f electrons held in the core, so their moment and levels are left out. Its PAW file is pslibrary's, regenerated with an added f projector that was set by agreement with VASP.", "The ground state's values with spin–orbit coupling are our DFT code's without it, plus the changes that VASP finds in r²SCAN, since our DFT code can't add it with our PAW files that hold 4f electrons in the core."], "structure": {"cell": {"a": 3.671}, "sites": [["Ho", "1a", 0, 0, 0], ["Hg", "1b", 0.5, 0.5, 0.5]], "relaxed_in": "r²SCAN", "starting_structure": "a measured one from the Crystallography Open Database", "slab": {"atoms": 16, "thickness_A": 14.7, "surface_cell": {"a": 3.67, "b": 7.34, "gamma": 90.0}}}, "values": {"surface_energy_J_per_m2": 1.35, "work_function_eV": 4.13, "tensile_surface_stress_averaged_over_directions_N_per_m": 0.8, "outer_atoms_move_out_from_slab_middle_A": {"Hg": -0.13}}, "ground_state": {"method": "r²SCAN", "program": "our DFT code", "energy_above_hull_meV_per_atom": 0, "magnetic_order_without_4f_moments": "none"}, "notes_on_the_results": {"notes": ["Another cut of this face gives 1.31 J/m², as the mean of its two sides."]}, "run_times": {"this_property": ["The learned potential PET-OMat, first guess at the structure, which DFT may not use (2 atoms): 15 s on 4 vCPUs (Intel Xeon).", "The learned potential PET-OMat, screening and relaxations of candidate slabs, 3 runs (at most 112 atoms): from 13 s (1 face) to 24 s (7 faces) on 16 vCPUs (Intel Xeon), summing to 51 s.", "Our DFT code, r²SCAN relaxation in a fixed cell, 4 runs (cell with vacuum): from 11 s (14 atoms, 49 k-points, 4 steps) to 91 s (28 atoms, 35 k-points, 4 steps) on 16 vCPUs (Intel Xeon), summing to 2.6 min.", "Our DFT code, r²SCAN relaxation in a fixed cell (8 atoms, 100 k-points, cell with vacuum, 4 steps): 41 s on 4 vCPUs (Intel Xeon).", "Our DFT code, r²SCAN single point, 3 runs (cell with vacuum): from 15 s (12 atoms, 165 k-points) to 65 s (28 atoms, 77 k-points) on 16 vCPUs (Intel Xeon), summing to 1.7 min.", "Our DFT code, r²SCAN single point, 7 runs: from 11 s (2 atoms, 4,050 k-points) to 75 s (14 atoms, 121 k-points, cell with vacuum) on 4 vCPUs (Intel Xeon), summing to 5.2 min.", "Together these used 1.8 vCPU-hours.", "These runs were for 5 cuts of its faces together."]}}